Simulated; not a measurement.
{"formula": "YZrZn3", "space_group": "Cmcm", "property": "orbital make-up of the electronic states", "method": {"name": "r²SCAN, with Löwdin's projections of the states", "program": "our DFT code", "known_error": "In our tests on 61 crystals, our DFT code and VASP agreed within 0.05 eV on a centre and 1 point on a share nine times in ten, but another choice of orbitals often changes a share by 10 to 60% of itself, and typically moves a centre by 0.1 eV, or by 0.3 for an early metal's d and 0.7 for a metal's p."}, "notes": ["Our DFT code projects the states on free atoms' orbitals, made orthogonal by Löwdin's method, and our own script averages over energy, so counts and shares are approximate.", "A shell's centre is the mean energy of the middle 80% of its filled states, over all its element's atoms, and its marks are the means around their 10% and 90% points. Its count includes its share of the bonds, so a formally empty shell has one too.", "In our tests against measurement (in arXiv:1505.05245 and arXiv:2007.11150), r²SCAN put the d states of Zn and Cd 1.6 to 3.2 eV too high.", "Energies are from the Fermi level, and states are counted down to −17 eV. A shell may have gaps between its marks, so its centre is a mean and needn't be a level. Weight in a distant band can pull a mark far out, and the centre too.", "Densities of states are of both spins, and are converged to about 5%, except beside narrow peaks and in dips. Those at the Fermi level are averaged over about 0.1 eV, so beside a steep edge they take in its tail.", "The rest of the states lies in shells that aren't named, such as most elements' outer s, or in no orbital, as between the atoms. Most metals' empty p shells aren't projected on, so their neighbours' counts and shares take in part of that weight.", "The d shell of Y is wide enough to take in part of the neighbours' states, so its weight in the filled states and at the Fermi level can be too high."], "structure": {"cell": {"a": 3.461, "b": 26.13, "c": 4.296}, "sites": [["Y", "4c", 0, 0.0753, 0.25], ["Zr", "4c", 0, 0.7862, 0.25], ["Zn", "4c", 0, 0.3769, 0.25], ["Zn", "4c", 0, 0.476, 0.25], ["Zn", "4c", 0, 0.677, 0.25]], "relaxed_in": "r²SCAN", "starting_structure": "a calculated one from the Alexandria database"}, "values": {"filled_shells": {"Y 4d": {"electrons_per_atom": 2.7, "centre_eV": -1.93, "lower_mark_eV": -5.7, "upper_mark_eV": -0.2}, "Zr 4d": {"electrons_per_atom": 3.3, "centre_eV": -1.34, "lower_mark_eV": -4.3, "upper_mark_eV": -0.2}, "Zn 3d": {"electrons_per_atom": 9.9, "centre_eV": -7.22, "lower_mark_eV": -7.6, "upper_mark_eV": -6.8}}, "states_at_the_fermi_level_per_eV_per_atom": 0.77, "mean_states_per_eV_per_atom_in_ranges_from_the_fermi_level": {"−1.5 to 0 eV": 0.74, "−0.3 to 0 eV": 0.87, "0 to 0.3 eV": 0.75, "0 to 1.5 eV": 0.56}, "shares_at_the_fermi_level_percent": {"Zr 4d": 40, "Y 4d": 32, "Zn 3d": 1, "the rest": 26}, "states_at_the_fermi_level_per_eV_per_atom_of_its_element": {"Y 4d": 1.23, "Zr 4d": 1.54, "Zn 3d": 0.018}}, "ground_state": {"method": "r²SCAN", "program": "our DFT code", "energy_above_hull_meV_per_atom": 49, "magnetic_order": "none"}, "notes_on_the_results": {"notes": ["Within 1.5 eV of the Fermi level the density of states, per eV and atom and averaged over about 0.1 eV, is highest (0.95) at −0.40 eV. It stays above half of that from −1.43 to +1.08 eV. Within 1.5 eV of the Fermi level it is lowest (0.30) at the upper end of that range."]}, "run_times": {"this_property": ["Our DFT code, r²SCAN single point with density of states (10 atoms, 800 k-points, 5,415-point k-mesh for the density of states): 56 s on 16 vCPUs (AMD EPYC)."]}}